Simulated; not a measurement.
{"formula": "Cs3TlCo2Br8", "space_group": "P-3m1", "property": "magnetic ordering temperature, exchange couplings and magnons", "method": {"name": "r²SCAN+U+rVV10 (U = 2.3 eV on Co) fit to collinear orders' energies, with a classical Monte Carlo", "program": "The DFT code and UppASD 6.0.2", "known_error": "On oxides and fluorides with a U it was mostly too low, and came within a quarter of the measured ordering temperature for 7 of 9 in our first test but only 1 of 11 in a second, where it gave 0.1 to 2 times the measured one, and it was far too high for a ferromagnetic iodide."}, "notes": ["The couplings are from the energies of collinear orders, with the relaxed crystal held. 10 runs were made, in cells of up to 28 atoms. The k-meshes have 9 to 18 points.", "The Curie–Weiss temperature is much rougher than an ordering temperature, and can have the wrong sign where couplings compete.", "With the same couplings, quantum spins S would have mean-field and Curie–Weiss temperatures (S + 1)/S times as large as these classical ones.", "With a U the couplings and magnons may still be too strong. Classical spins order too low, which can hide that in the temperature.", "The values leave out spin–orbit coupling.", "The remaining notes are on the crystal's structure and ground state.", "In our tests on five chlorides and bromides, the gap in r²SCAN with a U was up to 1.5 eV too narrow.", "r²SCAN+U+rVV10 can choose the wrong magnetic order, or give one to a crystal that really has none."], "caution": "Some of these results are doubtful; see the notes after them.", "values": {"neel_temperature_K": null}, "structure": {"cell": {"a": 7.79, "c": 10.13}, "sites": [["Cs", "1a", 0, 0, 0], ["Cs", "2d", "1/3", "2/3", 0.381], ["Tl", "1b", 0, 0, 0.5], ["Co", "2d", "1/3", "2/3", 0.8078], ["Br", "2d", "1/3", "2/3", 0.0408], ["Br", "6i", 0.1708, 0.8292, 0.7074]], "relaxed_in": "r²SCAN+U+rVV10 (U = 2.3 eV on Co)", "starting_structure": "a calculated one from the Alexandria database"}, "ground_state": {"method": "r²SCAN+U+rVV10", "program": "dft", "energy_above_hull_meV_per_atom": 53, "magnetic_order": "antiferromagnetic"}, "notes_on_the_results": {"notes": ["The fit is too poor for any of the figures below to be given as a value. Such a misfit comes from couplings of more than two spins, from orbitals that are filled differently in different orders, or from longer couplings than could be fitted.", "They are fitted to E = −Σ J e·e over pairs of unit vectors, so a positive J favours parallel spins. There are 3 couplings, out to 7.8 Å, which take in those of longer bonds. Of the couplings, 2 are too small to tell from none, and taken as none. The fit misses the energies by 1.3 meV per spin, where those energies span 4.2 meV per spin. The spins are Co 3.0 μB, by the orders' net moments.", "The chief couplings in meV, each with the first atom's number of such neighbours and how their spins lie: Co–Co −1.10 (3 at 7.69 Å, opposed).", "All of one atom's couplings add up to: Co +3.29 meV. In such a sum each counts as positive where it favours this order. In the model, parallel spins lie 3.3 meV per spin above this order, with the structure held.", "In the model this order is stable against every small turn, so no spiral, canting or other order lies lower.", "In a classical Monte Carlo (UppASD) it orders at 4.6 K, against 13 K in mean field. In one direction its order has next to no stiffness, since its layers or chains are hardly coupled or since couplings cancel, and a lone layer or chain of such spins never quite orders. So the Monte Carlo's figure is only an estimate: the temperature at which the order spreads across the finite sample that was simulated, or across one of its layers. Whether and where the real crystal orders would depend on its anisotropy and on quantum fluctuations, which are left out. The Curie–Weiss temperature is −13 K for these classical spins.", "Magnons, by UppASD's linear spin-wave theory without anisotropy: their band is 2.2 meV wide, and long waves travel at 1.1 km/s in the fastest direction. The long waves' speed in the slowest direction couldn't be settled."]}, "run_times": {"this_property": ["r²SCAN+U+rVV10 single point, 2 runs (14 atoms, 18 k-points, spin-polarised): 24 to 36 s each on 4 vCPUs (Intel Xeon).", "r²SCAN+U+rVV10 single point, 8 runs (28 atoms, spin-polarised): from 13 s (9 k-points) to 25 s (12 k-points) on 16 vCPUs (Intel Xeon), summing to 2.3 min.", "UppASD, classical Heisenberg Monte Carlo temperature scan with the model's ground state and spin waves (2 spins and 3 couplings per cell, supercells of some thousands of spins): 33 s on 16 vCPUs (AMD EPYC).", "Together these used 50 vCPU-minutes."]}}